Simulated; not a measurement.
{"formula": "SrS", "space_group": "Fm-3m", "property": "the band gap in the modified Becke–Johnson potential, a semilocal stand-in for a hybrid", "method": {"name": "the mBJ potential, starting from the crystal as relaxed in r²SCAN+rVV10", "program": "VASP 6.6.1", "run_in": "mBJ", "in_general": "Tran and Blaha's potential (2009) is made for gaps. It is self-consistent on the ground state's structure and magnetic order, without spin–orbit coupling. In our tests against measured gaps, it erred by 0.2 eV without bias for 29 common s–p semiconductors, where r²SCAN was 0.55 too low. mBJ averaged 0.7 too low for wide-gap insulators, 0.4 for empty d shells and 1.3 for copper(I). Open d shells can be far off. VASP gives the potential and its levels, and our own scripts find the band edges.", "caveats": ["The authors of mBJ fitted its two parameters to the measured band gaps of 23 solids, and this crystal may have been among them."]}, "values": {"band_gap_in_mBJ_in_eV": 3.54, "excess_of_the_least_direct_gap_over_the_band_gap_in_mBJ_in_eV": 0.41}, "structure": {"cell": {"a": 6.017}, "sites": [["Sr", "4a", 0, 0, 0], ["S", "4b", 0.5, 0.5, 0.5]], "relaxed_in": "r²SCAN+rVV10", "starting_structure": "a measured one from the Crystallography Open Database"}, "notes_on_the_results": {"notes": ["Band gap in mBJ, by VASP, on the structure that r²SCAN+rVV10 gave: 3.54 eV, indirect, from Γ to X. The least direct gap is 3.95 eV, at X.", "The potential's strength c, which follows from the cell's mean of |∇ρ|/ρ, is 1.27. Becke and Johnson's own potential has c = 1.", "Band gap in r²SCAN+rVV10 itself, by our DFT code in the ground state: 2.85 eV, indirect, from Γ to X."]}, "run_times": {"this_calculation": ["VASP, mBJ ground state and band-edge search (2 atoms, 6×6×6 k-mesh): 27 s on 16 vCPUs (AMD EPYC)."]}}